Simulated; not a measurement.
{"formula": "Bi14O20(SO4)", "space_group": "Cm", "property": "infrared spectrum", "method": {"name": "r²SCAN, from the harmonic vibrations at Γ and the Born charges", "program": "dft", "known_error": "In our tests of r²SCAN on 200 measured infrared and Raman lines of 41 crystals, half of the frequencies were within 1.6% and nine in ten within 7%, soft ones worst, but no intensity was compared with a measurement."}, "notes": ["By symmetry, the optical modes are 60A′ + 54A″, seen in both Raman and infrared spectra.", "Only a few kinds of bond are examined in naming a mode's motion, so it may also stretch others.", "The lines are at their harmonic, transverse frequencies, and a negative one is imaginary. Stability away from Γ wasn't calculated. Intensities are areas, averaged over directions and for a mole of the formula as it's written. A relative one has the largest as 100. Brackets give the direction of the field that is absorbed. Only the main shares of the kinetic energy are given.", "r²SCAN can greatly overstate the polar distortion of a salt of Pb or Bi, and the frequencies and the static permittivity may then be well off.", "The values leave out spin–orbit coupling.", "The remaining notes are on the crystal's structure and ground state.", "With spin–orbit coupling a gap in r²SCAN is usually too narrow, so it needn't be nearer the real one than the gap without."], "caution": "Some of these results are doubtful; see the notes after them.", "values": {"infrared_active_lines": 114, "strongest_line_cm-1": 188, "its_intensity_km_per_mol": 3132, "total_intensity_km_per_mol": 35984, "highest_polar_longitudinal_frequency_cm-1": 1116, "lines": [{"frequency_cm-1": -24, "symmetry": "A″ (∥ b)", "relative_intensity": 0, "raman_active": true, "kinetic_energy": "O 92%", "motion": "turns SO₄ groups"}, {"frequency_cm-1": 27, "symmetry": "A″ (∥ b)", "relative_intensity": 0, "raman_active": true, "kinetic_energy": "Bi 86%"}, {"frequency_cm-1": 29, "symmetry": "A″ (∥ b)", "relative_intensity": 0, "raman_active": true, "kinetic_energy": "Bi 88%"}, {"frequency_cm-1": 41, "symmetry": "A′ (⊥ b)", "relative_intensity": 3, "raman_active": true, "kinetic_energy": "Bi 81%, O 15%"}, {"frequency_cm-1": 45, "symmetry": "A′ (⊥ b)", "relative_intensity": 1, "raman_active": true, "kinetic_energy": "Bi 91%"}, {"frequency_cm-1": 48, "symmetry": "A′ (⊥ b)", "relative_intensity": 0, "raman_active": true, "kinetic_energy": "Bi 85%"}, {"frequency_cm-1": 57, "symmetry": "A″ (∥ b)", "relative_intensity": 0, "raman_active": true, "kinetic_energy": "Bi 84%, O 16%"}, {"frequency_cm-1": 58, "symmetry": "A″ (∥ b)", "relative_intensity": 0, "raman_active": true, "kinetic_energy": "Bi 89%"}, {"frequency_cm-1": 63, "symmetry": "A′ (⊥ b)", "relative_intensity": 0, "raman_active": true, "kinetic_energy": "Bi 85%"}, {"frequency_cm-1": 64, "symmetry": "A′ (⊥ b)", "relative_intensity": 0, "raman_active": true, "kinetic_energy": "Bi 94%"}, {"frequency_cm-1": 65, "symmetry": "A″ (∥ b)", "relative_intensity": 2, "raman_active": true, "kinetic_energy": "Bi 85%, O 15%"}, {"frequency_cm-1": 66, "symmetry": "A″ (∥ b)", "relative_intensity": 3, "raman_active": true, "kinetic_energy": "Bi 89%"}, {"frequency_cm-1": 67, "symmetry": "A′ (⊥ b)", "relative_intensity": 1, "raman_active": true, "kinetic_energy": "Bi 84%"}, {"frequency_cm-1": 68, "symmetry": "A′ (⊥ b)", "relative_intensity": 0, "raman_active": true, "kinetic_energy": "Bi 92%"}, {"frequency_cm-1": 69, "symmetry": "A″ (∥ b)", "relative_intensity": 0, "raman_active": true, "kinetic_energy": "Bi 79%, O 19%"}, {"frequency_cm-1": 71, "symmetry": "A′ (⊥ b)", "relative_intensity": 2, "raman_active": true, "kinetic_energy": "O 53%, Bi 39%"}, {"frequency_cm-1": 72, "symmetry": "A″ (∥ b)", "relative_intensity": 0, "raman_active": true, "kinetic_energy": "Bi 95%"}, {"frequency_cm-1": 73, "symmetry": "A′ (⊥ b)", "relative_intensity": 4, "raman_active": true, "kinetic_energy": "Bi 93%"}, {"frequency_cm-1": 74, "symmetry": "A″ (∥ b)", "relative_intensity": 0, "raman_active": true, "kinetic_energy": "Bi 88%"}, {"frequency_cm-1": 75, "symmetry": "A′ (⊥ b)", "relative_intensity": 3, "raman_active": true, "kinetic_energy": "Bi 88%"}, {"frequency_cm-1": 79, "symmetry": "A″ (∥ b)", "relative_intensity": 2, "raman_active": true, "kinetic_energy": "O 50%, Bi 42%"}, {"frequency_cm-1": 79, "symmetry": "A′ (⊥ b)", "relative_intensity": 7, "raman_active": true, "kinetic_energy": "O 58%, S 26%, Bi 17%", "motion": "shifts SO₄ groups"}, {"frequency_cm-1": 82, "symmetry": "A″ (∥ b)", "relative_intensity": 4, "raman_active": true, "kinetic_energy": "O 68%, Bi 22%"}, {"frequency_cm-1": 92, "symmetry": "A′ (⊥ b)", "relative_intensity": 0, "raman_active": true, "kinetic_energy": "Bi 97%"}, {"frequency_cm-1": 95, "symmetry": "A″ (∥ b)", "relative_intensity": 0, "raman_active": true, "kinetic_energy": "Bi 84%, O 15%"}, {"frequency_cm-1": 97, "symmetry": "A′ (⊥ b)", "relative_intensity": 0, "raman_active": true, "kinetic_energy": "Bi 95%"}, {"frequency_cm-1": 100, "symmetry": "A″ (∥ b)", "relative_intensity": 1, "raman_active": true, "kinetic_energy": "Bi 84%, O 15%"}, {"frequency_cm-1": 100, "symmetry": "A″ (∥ b)", "relative_intensity": 0, "raman_active": true, "kinetic_energy": "Bi 84%, O 16%"}, {"frequency_cm-1": 101, "symmetry": "A″ (∥ b)", "relative_intensity": 0, "raman_active": true, "kinetic_energy": "Bi 82%, O 18%"}, {"frequency_cm-1": 103, "symmetry": "A′ (⊥ b)", "relative_intensity": 6, "raman_active": true, "kinetic_energy": "O 75%"}, {"frequency_cm-1": 105, "symmetry": "A′ (⊥ b)", "relative_intensity": 0, "raman_active": true, "kinetic_energy": "Bi 87%"}, {"frequency_cm-1": 110, "symmetry": "A′ (⊥ b)", "relative_intensity": 3, "raman_active": true, "kinetic_energy": "Bi 79%, O 21%"}, {"frequency_cm-1": 112, "symmetry": "A′ (⊥ b)", "relative_intensity": 4, "raman_active": true, "kinetic_energy": "Bi 81%, O 19%"}, {"frequency_cm-1": 113, "symmetry": "A′ (⊥ b)", "relative_intensity": 6, "raman_active": true, "kinetic_energy": "Bi 81%, O 19%"}, {"frequency_cm-1": 116, "symmetry": "A″ (∥ b)", "relative_intensity": 12, "raman_active": true, "kinetic_energy": "Bi 79%, O 21%"}, {"frequency_cm-1": 122, "symmetry": "A″ (∥ b)", "relative_intensity": 1, "raman_active": true, "kinetic_energy": "Bi 71%, O 28%"}, {"frequency_cm-1": 122, "symmetry": "A′ (⊥ b)", "relative_intensity": 0, "raman_active": true, "kinetic_energy": "Bi 82%, O 18%"}, {"frequency_cm-1": 123, "symmetry": "A″ (∥ b)", "relative_intensity": 0, "raman_active": true, "kinetic_energy": "Bi 76%, O 24%"}, {"frequency_cm-1": 130, "symmetry": "A′ (⊥ b)", "relative_intensity": 0, "raman_active": true, "kinetic_energy": "Bi 85%"}, {"frequency_cm-1": 133, "symmetry": "A″ (∥ b)", "relative_intensity": 0, "raman_active": true, "kinetic_energy": "O 75%, Bi 25%"}, {"frequency_cm-1": 135, "symmetry": "A′ (⊥ b)", "relative_intensity": 16, "raman_active": true, "kinetic_energy": "O 70%, Bi 30%"}, {"frequency_cm-1": 135, "symmetry": "A″ (∥ b)", "relative_intensity": 0, "raman_active": true, "kinetic_energy": "O 73%, Bi 27%"}, {"frequency_cm-1": 136, "symmetry": "A″ (∥ b)", "relative_intensity": 0, "raman_active": true, "kinetic_energy": "O 67%, Bi 33%"}, {"frequency_cm-1": 137, "symmetry": "A′ (⊥ b)", "relative_intensity": 14, "raman_active": true, "kinetic_energy": "O 67%, Bi 33%"}, {"frequency_cm-1": 143, "symmetry": "A′ (⊥ b)", "relative_intensity": 2, "raman_active": true, "kinetic_energy": "Bi 87%"}, {"frequency_cm-1": 152, "symmetry": "A″ (∥ b)", "relative_intensity": 0, "raman_active": true, "kinetic_energy": "Bi 91%"}, {"frequency_cm-1": 159, "symmetry": "A′ (⊥ b)", "relative_intensity": 15, "raman_active": true, "kinetic_energy": "Bi 72%, O 28%"}, {"frequency_cm-1": 160, "symmetry": "A′ (⊥ b)", "relative_intensity": 16, "raman_active": true, "kinetic_energy": "Bi 71%, O 29%"}, {"frequency_cm-1": 168, "symmetry": "A″ (∥ b)", "relative_intensity": 0, "raman_active": true, "kinetic_energy": "O 54%, Bi 46%"}, {"frequency_cm-1": 170, "symmetry": "A′ (⊥ b)", "relative_intensity": 2, "raman_active": true, "kinetic_energy": "Bi 91%"}, {"frequency_cm-1": 188, "symmetry": "A″ (∥ b)", "relative_intensity": 100, "raman_active": true, "kinetic_energy": "O 77%, Bi 23%"}, {"frequency_cm-1": 193, "symmetry": "A″ (∥ b)", "relative_intensity": 10, "raman_active": true, "kinetic_energy": "O 70%, Bi 30%"}, {"frequency_cm-1": 201, "symmetry": "A′ (⊥ b)", "relative_intensity": 74, "raman_active": true, "kinetic_energy": "O 72%, Bi 28%"}, {"frequency_cm-1": 201, "symmetry": "A′ (⊥ b)", "relative_intensity": 76, "raman_active": true, "kinetic_energy": "O 71%, Bi 29%"}, {"frequency_cm-1": 210, "symmetry": "A″ (∥ b)", "relative_intensity": 0, "raman_active": true, "kinetic_energy": "O 89%"}, {"frequency_cm-1": 212, "symmetry": "A″ (∥ b)", "relative_intensity": 2, "raman_active": true, "kinetic_energy": "O 90%"}, {"frequency_cm-1": 213, "symmetry": "A′ (⊥ b)", "relative_intensity": 0, "raman_active": true, "kinetic_energy": "O 88%"}, {"frequency_cm-1": 214, "symmetry": "A′ (⊥ b)", "relative_intensity": 4, "raman_active": true, "kinetic_energy": "O 86%"}, {"frequency_cm-1": 234, "symmetry": "A″ (∥ b)", "relative_intensity": 71, "raman_active": true, "kinetic_energy": "O 85%, Bi 15%", "motion": "stretches Bi–O"}, {"frequency_cm-1": 237, "symmetry": "A′ (⊥ b)", "relative_intensity": 0, "raman_active": true, "kinetic_energy": "O 80%, Bi 20%"}, {"frequency_cm-1": 242, "symmetry": "A″ (∥ b)", "relative_intensity": 0, "raman_active": true, "kinetic_energy": "O 88%", "motion": "stretches Bi–O"}, {"frequency_cm-1": 245, "symmetry": "A″ (∥ b)", "relative_intensity": 21, "raman_active": true, "kinetic_energy": "O 88%", "motion": "stretches Bi–O"}, {"frequency_cm-1": 260, "symmetry": "A″ (∥ b)", "relative_intensity": 0, "raman_active": true, "kinetic_energy": "O 86%"}, {"frequency_cm-1": 275, "symmetry": "A′ (⊥ b)", "relative_intensity": 6, "raman_active": true, "kinetic_energy": "O 82%, Bi 18%"}, {"frequency_cm-1": 278, "symmetry": "A″ (∥ b)", "relative_intensity": 0, "raman_active": true, "kinetic_energy": "O 95%"}, {"frequency_cm-1": 278, "symmetry": "A′ (⊥ b)", "relative_intensity": 45, "raman_active": true, "kinetic_energy": "O 94%"}, {"frequency_cm-1": 279, "symmetry": "A′ (⊥ b)", "relative_intensity": 49, "raman_active": true, "kinetic_energy": "O 95%"}, {"frequency_cm-1": 279, "symmetry": "A″ (∥ b)", "relative_intensity": 0, "raman_active": true, "kinetic_energy": "O 95%"}, {"frequency_cm-1": 283, "symmetry": "A′ (⊥ b)", "relative_intensity": 13, "raman_active": true, "kinetic_energy": "O 89%"}, {"frequency_cm-1": 294, "symmetry": "A′ (⊥ b)", "relative_intensity": 2, "raman_active": true, "kinetic_energy": "O 94%", "motion": "stretches Bi–O"}, {"frequency_cm-1": 295, "symmetry": "A″ (∥ b)", "relative_intensity": 18, "raman_active": true, "kinetic_energy": "O 98%"}, {"frequency_cm-1": 295, "symmetry": "A′ (⊥ b)", "relative_intensity": 0, "raman_active": true, "kinetic_energy": "O 99%"}, {"frequency_cm-1": 314, "symmetry": "A″ (∥ b)", "relative_intensity": 0, "raman_active": true, "kinetic_energy": "O 95%"}, {"frequency_cm-1": 316, "symmetry": "A″ (∥ b)", "relative_intensity": 0, "raman_active": true, "kinetic_energy": "O 95%", "motion": "stretches Bi–O"}, {"frequency_cm-1": 328, "symmetry": "A″ (∥ b)", "relative_intensity": 2, "raman_active": true, "kinetic_energy": "O 99%", "motion": "stretches Bi–O"}, {"frequency_cm-1": 330, "symmetry": "A′ (⊥ b)", "relative_intensity": 10, "raman_active": true, "kinetic_energy": "O 95%"}, {"frequency_cm-1": 331, "symmetry": "A′ (⊥ b)", "relative_intensity": 11, "raman_active": true, "kinetic_energy": "O 95%"}, {"frequency_cm-1": 334, "symmetry": "A″ (∥ b)", "relative_intensity": 25, "raman_active": true, "kinetic_energy": "O 96%", "motion": "stretches Bi–O"}, {"frequency_cm-1": 349, "symmetry": "A′ (⊥ b)", "relative_intensity": 0, "raman_active": true, "kinetic_energy": "O 99%"}, {"frequency_cm-1": 378, "symmetry": "A″ (∥ b)", "relative_intensity": 0, "raman_active": true, "kinetic_energy": "O 100%"}, {"frequency_cm-1": 383, "symmetry": "A″ (∥ b)", "relative_intensity": 4, "raman_active": true, "kinetic_energy": "O 100%", "motion": "stretches Bi–O"}, {"frequency_cm-1": 406, "symmetry": "A′ (⊥ b)", "relative_intensity": 1, "raman_active": true, "kinetic_energy": "O 99%", "motion": "stretches Bi–O"}, {"frequency_cm-1": 421, "symmetry": "A′ (⊥ b)", "relative_intensity": 2, "raman_active": true, "kinetic_energy": "O 99%", "motion": "stretches Bi–O"}, {"frequency_cm-1": 423, "symmetry": "A″ (∥ b)", "relative_intensity": 0, "raman_active": true, "kinetic_energy": "O 100%", "motion": "bends SO₄ groups"}, {"frequency_cm-1": 425, "symmetry": "A′ (⊥ b)", "relative_intensity": 0, "raman_active": true, "kinetic_energy": "O 100%", "motion": "bends SO₄ groups"}, {"frequency_cm-1": 430, "symmetry": "A″ (∥ b)", "relative_intensity": 0, "raman_active": true, "kinetic_energy": "O 100%", "motion": "stretches Bi–O"}, {"frequency_cm-1": 433, "symmetry": "A″ (∥ b)", "relative_intensity": 0, "raman_active": true, "kinetic_energy": "O 100%", "motion": "stretches Bi–O"}, {"frequency_cm-1": 434, "symmetry": "A′ (⊥ b)", "relative_intensity": 3, "raman_active": true, "kinetic_energy": "O 99%", "motion": "stretches Bi–O"}, {"frequency_cm-1": 439, "symmetry": "A′ (⊥ b)", "relative_intensity": 0, "raman_active": true, "kinetic_energy": "O 99%"}, {"frequency_cm-1": 451, "symmetry": "A″ (∥ b)", "relative_intensity": 0, "raman_active": true, "kinetic_energy": "O 100%", "motion": "stretches Bi–O"}, {"frequency_cm-1": 467, "symmetry": "A″ (∥ b)", "relative_intensity": 24, "raman_active": true, "kinetic_energy": "O 95%", "motion": "stretches Bi–O"}, {"frequency_cm-1": 467, "symmetry": "A′ (⊥ b)", "relative_intensity": 37, "raman_active": true, "kinetic_energy": "O 97%", "motion": "stretches Bi–O"}, {"frequency_cm-1": 470, "symmetry": "A′ (⊥ b)", "relative_intensity": 35, "raman_active": true, "kinetic_energy": "O 97%", "motion": "stretches Bi–O"}, {"frequency_cm-1": 490, "symmetry": "A′ (⊥ b)", "relative_intensity": 11, "raman_active": true, "kinetic_energy": "O 98%", "motion": "stretches Bi–O"}, {"frequency_cm-1": 491, "symmetry": "A′ (⊥ b)", "relative_intensity": 13, "raman_active": true, "kinetic_energy": "O 97%", "motion": "stretches Bi–O"}, {"frequency_cm-1": 497, "symmetry": "A″ (∥ b)", "relative_intensity": 0, "raman_active": true, "kinetic_energy": "O 97%", "motion": "stretches Bi–O"}, {"frequency_cm-1": 501, "symmetry": "A″ (∥ b)", "relative_intensity": 0, "raman_active": true, "kinetic_energy": "O 98%", "motion": "stretches Bi–O"}, {"frequency_cm-1": 506, "symmetry": "A″ (∥ b)", "relative_intensity": 0, "raman_active": true, "kinetic_energy": "O 97%", "motion": "stretches Bi–O"}, {"frequency_cm-1": 508, "symmetry": "A′ (⊥ b)", "relative_intensity": 0, "raman_active": true, "kinetic_energy": "O 98%", "motion": "stretches Bi–O"}, {"frequency_cm-1": 530, "symmetry": "A′ (⊥ b)", "relative_intensity": 0, "raman_active": true, "kinetic_energy": "O 97%", "motion": "stretches Bi–O"}, {"frequency_cm-1": 550, "symmetry": "A′ (⊥ b)", "relative_intensity": 0, "raman_active": true, "kinetic_energy": "O 97%", "motion": "stretches Bi–O"}, {"frequency_cm-1": 579, "symmetry": "A″ (∥ b)", "relative_intensity": 18, "raman_active": true, "kinetic_energy": "O 78%, S 22%", "motion": "bends SO₄ groups"}, {"frequency_cm-1": 588, "symmetry": "A′ (⊥ b)", "relative_intensity": 14, "raman_active": true, "kinetic_energy": "O 78%, S 21%", "motion": "bends SO₄ groups"}, {"frequency_cm-1": 590, "symmetry": "A′ (⊥ b)", "relative_intensity": 31, "raman_active": true, "kinetic_energy": "O 83%, S 16%", "motion": "bends SO₄ groups"}, {"frequency_cm-1": 605, "symmetry": "A′ (⊥ b)", "relative_intensity": 52, "raman_active": true, "kinetic_energy": "O 96%", "motion": "stretches Bi–O"}, {"frequency_cm-1": 608, "symmetry": "A′ (⊥ b)", "relative_intensity": 6, "raman_active": true, "kinetic_energy": "O 95%", "motion": "stretches Bi–O"}, {"frequency_cm-1": 611, "symmetry": "A′ (⊥ b)", "relative_intensity": 38, "raman_active": true, "kinetic_energy": "O 92%", "motion": "stretches Bi–O"}, {"frequency_cm-1": 611, "symmetry": "A″ (∥ b)", "relative_intensity": 0, "raman_active": true, "kinetic_energy": "O 97%", "motion": "stretches Bi–O"}, {"frequency_cm-1": 615, "symmetry": "A″ (∥ b)", "relative_intensity": 4, "raman_active": true, "kinetic_energy": "O 95%", "motion": "stretches Bi–O"}, {"frequency_cm-1": 629, "symmetry": "A″ (∥ b)", "relative_intensity": 42, "raman_active": true, "kinetic_energy": "O 95%", "motion": "stretches Bi–O"}, {"frequency_cm-1": 960, "symmetry": "A′ (⊥ b)", "relative_intensity": 2, "raman_active": true, "kinetic_energy": "O 98%", "motion": "stretches S–O symmetrically"}, {"frequency_cm-1": 1030, "symmetry": "A′ (⊥ b)", "relative_intensity": 42, "raman_active": true, "kinetic_energy": "O 55%, S 45%", "motion": "stretches S–O antisymmetrically"}, {"frequency_cm-1": 1071, "symmetry": "A′ (⊥ b)", "relative_intensity": 40, "raman_active": true, "kinetic_energy": "O 56%, S 43%", "motion": "stretches S–O antisymmetrically"}, {"frequency_cm-1": 1104, "symmetry": "A″ (∥ b)", "relative_intensity": 48, "raman_active": true, "kinetic_energy": "O 55%, S 45%", "motion": "stretches S–O antisymmetrically"}]}, "structure": {"cell": {"a": 12.327, "b": 17.25, "c": 8.71, "beta": 134.94}, "sites": [["Bi", "2a", 0, 0, 0], ["Bi", "2a", 0.1094, 0, 0.682], ["Bi", "2a", 0.3404, 0, 0.5667], ["Bi", "2a", 0.7677, 0, 0.106], ["Bi", "4b", 0.0534, 0.1566, 0.3427], ["Bi", "4b", 0.1584, 0.3317, 0.7384], ["Bi", "4b", 0.2538, 0.169, 0.14], ["Bi", "4b", 0.3504, 0.3288, 0.5257], ["Bi", "4b", 0.4469, 0.1702, 0.9328], ["S", "2a", 0.5144, 0, 0.3302], ["O", "2a", 0.3479, 0, 0.1238], ["O", "2a", 0.5294, 0, 0.5165], ["O", "4b", 0.0499, 0.3778, 0.8315], ["O", "4b", 0.0508, 0.1225, 0.8353], ["O", "4b", 0.088, 0.4295, 0.3417], ["O", "4b", 0.1309, 0.2449, 0.1596], ["O", "4b", 0.176, 0.0773, 0.2791], ["O", "4b", 0.2311, 0.0787, 0.6422], ["O", "4b", 0.304, 0.2434, 0.6623], ["O", "4b", 0.2991, 0.2556, 0.0043], ["O", "4b", 0.3718, 0.423, 0.0338], ["O", "4b", 0.427, 0.4219, 0.3909], ["O", "4b", 0.4803, 0.256, 0.5119]], "relaxed_in": "r²SCAN", "starting_structure": "a calculated one from the Materials Project"}, "ground_state": {"method": "r²SCAN", "program": "dft", "energy_above_hull_meV_per_atom": 0, "magnetic_order": "none"}, "notes_on_the_results": {"notes": ["The Born charges, as means over directions and each element's atoms, are 4.03 for Bi, 4.39 for S and −2.53 for O. A line's dipole needn't follow from the mean Born charges, since their principal values run from 2.48 to 5.21 for Bi and from −4.03 to −1.27 for O.", "The lowest vibration at Γ, at 24i cm⁻¹, is too near zero to tell whether the crystal would distort.", "The remaining notes are on the crystal's structure and ground state.", "The ground state's band edges weren't searched for again with spin–orbit coupling, so its gap with that may be too wide.", "Without spin–orbit coupling, a wide gap in r²SCAN of an oxide of Bi is typically within about 10% of the measured edge of absorption."]}, "run_times": {"this_property": ["r²SCAN DFPT Γ-point phonons, permittivity and Born charges with their ground state (39 atoms, 16 k-points, further k-points of its own for the field's response): 3.5 min on 16 vCPUs (AMD EPYC).", "r²SCAN DFPT Γ-point phonons with their ground state (39 atoms, 75 k-points): 19 s on one H100 GPU.", "Together these used 55 vCPU-minutes and 19 s of an H100."]}}